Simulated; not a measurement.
{"formula": "SrCuSb", "space_group": "P6_3/mmc", "property": "point defect", "of": {"defect": "Cu on Sr's site"}, "method": {"name": "r²SCAN+rVV10 supercell at one k-point, searched from several starting structures in PBEsol, corrected for its size, and set against HSE06's band edges", "program": "VASP 6.6.1, with our DFT code for the band edges and the permittivity, and pydefect 0.10.1 for the correction", "known_error": "This sort of defect wasn't checked systematically, but donors' levels deeper than 0.1 eV were 0.4 eV from measured ones on average, and anion vacancies' 0.6 eV; formation energies were 0.5 eV off for Schottky and Frenkel pairs, nearly all in halides, and a like calculation of neutral oxygen vacancies was 0.8 eV off; those tests had no host whose gap r²SCAN closes."}, "notes": ["Where Cu has a partly filled d or f shell, its levels are less sure, since r²SCAN misplaces such a shell."], "caution": "Some of these results are doubtful; see the notes after them.", "structure": {"cell": {"a": 4.494, "c": 8.806}, "sites": [["Sr", "2a", 0, 0, 0], ["Cu", "2c", "1/3", "2/3", 0.25], ["Sb", "2d", "1/3", "2/3", 0.75]], "relaxed_in": "r²SCAN+rVV10", "starting_structure": "a calculated one from the Materials Project"}, "values": {"host_band_gap_eV": 0.4, "stable_charges": [0, -1], "transition_levels": [{"charges": "0/-1", "above_valence_band_eV": 0.01, "below_conduction_band_eV": 0.4, "kind": "shallow acceptor"}], "formation_energy_with_fermi_level_at_valence_band_top_eV": {"0": 1.25, "-1": 1.26}, "formation_energy_with_fermi_level_in_mid_gap_eV": 1.06, "growth_for_these_energies": {"favours_the_defect": "most", "chemical_potentials_from_elements_at_0_K_eV": {"Cu": 0.0, "Sr": -2.44}, "in_equilibrium_with": ["elemental Cu", "solid SrCu₂Sb₂ from the Materials Project"]}, "opposite_growth": {"chemical_potentials_from_elements_at_0_K_eV": {"Cu": 0.0, "Sr": -1.35}, "in_equilibrium_with": ["elemental Cu", "solid Sr₄Sb₃ from OQMD"], "adds_to_formation_energy_eV": 1.09}}, "ground_state": {"method": "r²SCAN+rVV10", "program": "our DFT code", "energy_above_hull_meV_per_atom": 0, "magnetic_order": "none"}, "notes_on_the_results": {"notes": ["Charges from +1 to −3 were calculated, in a supercell of 48 atoms whose images lie 11.8 Å apart. There, at one mean-value k-point, away from Γ, VASP relaxed 17 defect structures with PBEsol, and then, with r²SCAN+rVV10, the best at each charge that the defect held. A relaxation stops, often at its first step in the second functional, once it is predicted to gain under 4 meV more in the first or 8 meV in the second, and that gain is counted. One that runs out of steps may have up to 50 meV left. The size correction (after Kumagai and Oba) uses a static permittivity of 16.2 to 18.4 by axis. That permittivity may not be converged.", "Aligned by the mean electrostatic potential, HSE06's valence-band top lies 0.24 eV below r²SCAN+rVV10's, and its conduction-band bottom 0.13 eV above r²SCAN+rVV10's, whose gap is 0.03 eV with the supercell's settings. Since its bands meet or nearly do, r²SCAN+rVV10's edges needn't be the same states as HSE06's, so whatever rests on them is rough. Spin–orbit coupling is left out, and may narrow that gap by up to a few tenths of an eV. Unless it is said below, a deep level stays put while those edges move, so its depth changes by that edge's shift.", "The level (0/−1) is shallow: no deeper state of its hole was found by a search that began in PBEsol, and a hydrogen-like model with a calculated band mass of 0.18 free-electron masses binds it by under 0.01 eV.", "At a charge of −1, it has 2 Cu at 2.55 Å, 2 Sb at 2.59 Å and 3 Sr at 3.04 to 3.93 Å, where Sr had 6 Cu at 3.40 Å, 6 Sb at 3.40 Å and 8 Sr at 4.40 to 4.49 Å (of which 5 Sr are now 4.65 to 5.99 Å away, 4 Cu are now 3.75 to 4.59 Å away and 4 Sb are now 3.73 to 4.64 Å away), and lies 1.6 Å off the site.", "With so narrow a gap in r²SCAN the bands are far from parabolic, so the band mass is rough, and so is a shallow level's depth. Only the nearest neighbours are listed, so longer bonds may be left out.", "The remaining notes are on the crystal's structure and ground state.", "In r²SCAN+rVV10, a gap as narrow as this crystal's is often half the real one, or less.", "Spin–orbit coupling takes the ground state's density of states at the Fermi level from 0.00 to 0.09 per eV per atom."]}, "run_times": {"this_property": ["Our DFT code, r²SCAN single point, 2 runs (6 atoms): 6 s (75 k-points) and 8 s (405 k-points) on 4 vCPUs (AMD EPYC).", "Our DFT code, r²SCAN single point with band energies, 4 runs (6 atoms, 196 k-points): from 8 s (bands at 12 k-points) to 12 s (bands at 77 k-points) on 4 vCPUs (AMD EPYC), summing to 36 s.", "Our DFT code, HSE06 single point with band energies, 2 runs (6 atoms, 108 k-points): 23 s (bands at 1 k-point) and 45 s (bands at 3 k-points) on 16 vCPUs (AMD EPYC).", "Our DFT code, r²SCAN DFPT Γ-point phonons, permittivity and Born charges with their ground state (6 atoms, 405 k-points, 1,372-point k-mesh for the density and further k-points of its own for the field's response): 2.2 min on 16 vCPUs (AMD EPYC).", "pydefect, finite-size charge corrections, 15 runs: 2 s each on 4 vCPUs, summing to 30 s.", "Its runs, timed or not, include those on the perfect crystal, and any on an element, but not those behind its hull of competing phases."]}}